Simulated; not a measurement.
{"film": "amorphous InGaZnO₄", "gas": "NH₃", "bond": "Zn–O", "reaction": "Zn–O + NH₃ → Zn–NH₂ + H–O", "method": "Plane-wave PAW DFT in VASP 6.6.1, at Γ, in fixed periodic cells with one molecule and no spin. The learned potential PET-MAD, with D3(BJ), proposed paths from each bond's roomiest sides, chose the bonds that DFT repeats, and chose the optimiser's steps. r²SCAN+rVV10 converged every minimum and saddle on its own forces at 400 eV, and relaxed down both sides of each saddle. Vibrations, and the energies that an outcome or a doubt quotes, are also at those settings. The other energies are single points at those structures, at 600 eV and with harder PAW datasets for most non-metals, in r²SCAN+rVV10, r²SCAN, rev-vdW-DF2 and PBE0-D3(BJ), of which the last three may prefer other structures. The top and the products were also tried as a triplet and with opposed spins, in r²SCAN+rVV10.", "cells": "The film is modelled by 6 periodic cells, with no surface, which were chosen from 8 for a low energy and a wide gap. First the learned potential PET-MAD-S 1.6 quenched them from the melt at a median of about 60 K/ps, with springs to keep hot anions from pairing. r²SCAN, in an earlier build of our DFT code, then aged each by keeping whichever of over 100 local disturbances lowered it, and r²SCAN+rVV10 relaxed it to zero stress. This record uses 3 of them, with their atoms relaxed again in VASP.", "atoms_in_a_cell": {"Ga": 15, "In": 15, "O": 60, "Zn": 15}, "check_against_measurements": "These reactions missed our check against the literature, which is thin, and covers only H₂O and H₂ at Si–O, Ge–O, Si–Si and Si–N. With zero-point energies, r²SCAN+rVV10's lowest energies of reaction were 0.5 to 1.6 eV under four measured enthalpies, in silica, a sodium silicate and amorphous silicon, with one sign right. That mean error of 1.1 eV, or 530% of their size, misses both our first mark of 35% and the looser 0.3 eV that replaced it. Looking afterwards, we found each measured value between our lowest and typical ones, so these quickly made cells' most strained bonds are probably weaker than those that such measurements see. Only two of three measured orders were right, as H₂ came out harder to free from silicon than from its nitride. Two barriers met their mark of 25% on average, which says little: H₂'s release from silicon was 36% too high, and SiO₂'s typical barrier for H₂O matched a value that a model only extrapolates from the growth of cracks.", "known_errors": "In 14 such reactions of small molecules, all four functionals put the top too low against CCSD(T), by 0.16 to 0.23 eV on average (12 to 18%). So their agreement doesn't bound the error, and a rate may be 10³ to 10⁴ times too high at 25 °C, though tunnelling would raise the true one. Their energies of reaction were 0.03 to 0.05 eV off (4 to 8%). At 26 bonds in films, none of them a sulphide or selenide, our second DFT code agreed in r²SCAN+rVV10 to about 0.01 eV (1 to 2%). So did a 2×2×2 mesh, but for In₂O₃ and silicon's Si–Si, where it was 0.05 to 0.08 eV higher (3 to 13%). The search can miss the molecule's lowest pose near a bond, which leaves a barrier too low. The rest is by the learned potential. In a cell twice as wide, tops moved by 0.05 eV on average (3%) and products by 0.08 eV (13%), mostly down. The choice of random bonds leaves a typical value unsure by about 0.2 eV (11% of a top, and 27% of an energy of reaction), and a lowest value depends on these cells' few most strained bonds. The search is less sure in a film with a metal. In three of six such cases, twice the effort found a top or products 0.3 to 0.4 eV lower (about half the lowest values' mean size). It moved medians by up to 0.4 eV (45% of their mean size) for H₂O, and by up to 1.9 eV (160%) for HBr in Al₂O₃, so a large molecule's typical values in a dense film mean little.", "definitions": "The molecule H–Y splits across one of the film's bonds M–X, to give M–Y and X–H. Here M is Zn, X is O, and Y is the molecule's N. At a metal, Y usually ends among several cations, of which M is only one and needn't be the nearest, so a film's different bonds can give much the same products. Energies over the free gas include the strain of making room in a cell of fixed volume, which a surface would spare, and which can outweigh the bonds' own energies in a dense film or for a large molecule. The molecule reacts alone, inside the film. A second molecule, a surface, a charge or a radical can lower the barrier greatly. Other reactions, as where H goes to an atom that isn't bonded to M, weren't searched, and may be easier or end lower. These products too may lie lower once they have moved further apart. The top is the path's highest saddle, and the barrier counts from the lowest minimum found before it, which is usually the intact molecule near the bond or bound to M. Its way through the film to that minimum isn't included, and may be the slower step. The potential also proposed other forms of the molecule and of the products near the path's two ends, and the ways between those and the path weren't followed. The energy of reaction is that of the products' lowest form found. Where the film relaxed lower once the gas was taken away, energies count from that. Rates are for one bond, by harmonic transition-state theory, with no tunnelling or back reaction. Only the molecule, M, X and X's own H vibrate, none more softly than 60 cm⁻¹. A prefactor goes with the barrier as given, and so holds the zero-point term. The rate at 1 bar is the rate once there times the chance that a molecule is there, in equilibrium with an ideal gas, and free energies have each gas at 1 bar. The film needn't last at these temperatures.", "search": "The cells have 167 such bonds. The potential searched 24 at random, and 24 more whose tops or products were their cell's lowest in a quicker look at the rest. At the random ones it found a saddle at 22 and products that didn't last at 2. Those counts aren't DFT's.", "summary_eV": {"the lowest top over the free gas": {"r²SCAN+rVV10": -0.07, "r²SCAN": 0.29, "rev-vdW-DF2": 0.23, "PBE0-D3(BJ)": -0.02, "note": "Of the 5 bonds studied, the molecule falls apart from a start with the bond already open at 1. The lowest start from which it falls apart lies about 2.3 eV over the free gas, in r²SCAN+rVV10. M and X stay bonded. With the gas taken from the path's start, the film relaxes to a form 0.32 eV over its first, so energies over the bare film may be too high by as much, and the barrier off by as much. The path's own end is only 0.03 eV under its top, so the way on to the products' lowest form may pass higher."}, "the barrier at the bond with the lowest top": {"r²SCAN+rVV10": 0.65, "r²SCAN": 0.65, "rev-vdW-DF2": 0.77, "PBE0-D3(BJ)": 0.62, "note": "Of the 5 bonds studied, the molecule falls apart from a start with the bond already open at 1. M and X stay bonded. With the gas taken from the path's start, the film relaxes to a form 0.32 eV over its first, so energies over the bare film may be too high by as much, and the barrier off by as much. The path's own end is only 0.03 eV under its top, so the way on to the products' lowest form may pass higher."}, "the lowest energy of reaction": {"r²SCAN+rVV10": -0.43, "r²SCAN": -0.07, "rev-vdW-DF2": -0.2, "PBE0-D3(BJ)": -0.41, "note": "M and X stay bonded."}, "a typical top over the free gas": {"r²SCAN+rVV10": 1.87, "r²SCAN": 2.21, "rev-vdW-DF2": 2.2, "PBE0-D3(BJ)": 1.82, "note": "It's over 2 bonds. Of the 3 typical bonds studied, the molecule falls apart from a start with the bond already open at 1. M and X stay bonded at 2 of them."}, "a typical barrier": {"note": "None is given at a metal, where it would mostly measure dragging a bound molecule from another cation to a crowded bond."}, "a typical energy of reaction": {"r²SCAN+rVV10": 1.38, "r²SCAN": 1.72, "rev-vdW-DF2": 1.68, "PBE0-D3(BJ)": 1.4, "note": "It's over 3 bonds. M and X stay bonded at 2 of them."}}, "methods_agree_on": {"the sign of the lowest energy of reaction": true, "the sign of a typical energy of reaction": true, "the order of the bonds' tops": true, "the order of their energies of reaction": false}, "bonds": [{"cell": 1, "atoms_M_and_X": [103, 73], "chosen_for": "being typical", "outcome": "The intact molecule has a shallow minimum there, from which a scan found no hump of over 0.06 eV. The products' lowest form is 0.75 eV under the path's own end.", "over_the_free_gas_and_the_bare_film_eV": {"before the top": {"r²SCAN+rVV10": 2.27, "r²SCAN": 2.59, "rev-vdW-DF2": 2.69, "PBE0-D3(BJ)": 2.22}, "products": {"r²SCAN+rVV10": 1.34, "r²SCAN": 1.69, "rev-vdW-DF2": 1.68, "PBE0-D3(BJ)": 1.38}}, "r²SCAN+rVV10": {"zero-point_energies_to_add_eV": {"before the top": 0.11, "products": 0.13}, "bare_film": {"M's_neighbours_Å": "O 1.93, O 1.96, O 2.01, O 2.07", "X's_neighbours_Å": "Zn 2.01, In 2.14, Zn 2.16, In 2.19", "angles_at_X_from_M_degrees": [107, 118, 127], "distances_Å": {"M–X": 2.01}, "Bader_charges": {"M": 1.27, "X": -1.28}, "gap_at_Γ_eV": {"r²SCAN+rVV10": 1.49, "PBE0-D3(BJ)": 3.42}}, "before the top": {"distances_Å": {"M–X": 2.96, "M–Y": 2.25, "Y–H": 1.11, "X–H": 1.42}, "Bader_charges": {"M": 1.27, "X": -1.27, "Y": -1.38, "H": 0.56}, "Y's_neighbours_Å": "H 1.01, H 1.02, H 1.11, In 2.24, Zn 2.25", "other_bonds_changed": {"made": {"In–N(Y)": 1, "In–O": 1, "O–Zn(M)": 1}, "parted": {"Ga–O": 1, "O–Zn(M)": 1}}, "gap_at_Γ_eV": {"r²SCAN+rVV10": 1.39, "PBE0-D3(BJ)": 3.31}}, "products": {"distances_Å": {"M–X": 3.19, "M–Y": 2.06, "Y–H": 2.67, "X–H": 0.99}, "Bader_charges": {"M": 1.25, "X": -1.29, "Y": -1.37, "H": 0.61}, "Y's_neighbours_Å": "H 1.02, H 1.03, Zn 2.06, In 2.24", "other_bonds_changed": {"made": {"Ga–O": 1, "In–N(Y)": 1, "In–O(X)": 1, "In–O": 1, "O–Zn": 1, "O–Zn(M)": 1}, "parted": {"Ga–O": 1, "In–O(X)": 1, "In–O": 2, "O–Zn(M)": 1, "O–Zn": 1}}, "gap_at_Γ_eV": {"r²SCAN+rVV10": 1.37, "PBE0-D3(BJ)": 3.33}}, "atoms_about_M_in_the_products_Å": "Zn(M) 0.00 0.00 0.00; O -1.30 -1.28 -0.47; O 1.76 0.28 0.89; N(Y) -0.69 1.35 1.39; O 0.71 0.93 -1.78; H -1.54 1.45 0.83; H -0.09 2.14 1.11; O 1.32 -2.35 0.37; O -2.06 1.88 -1.17; In -3.06 -0.26 -0.80; O(X) -2.87 0.01 1.39; Ga 1.50 0.77 2.71; O 0.26 -0.67 3.27; O 0.82 3.40 0.03; H(H) -3.30 0.85 1.67; In -1.96 -1.03 3.22; In -1.31 3.73 -0.25; In -1.45 2.30 3.28; O 0.58 2.16 3.72; O -1.62 3.87 1.80; O -5.09 -0.86 -0.19; Zn -4.97 -0.39 1.74; O -4.01 -1.66 3.07; O -4.74 1.68 1.96; In -3.83 3.77 1.89", "rates": {"25 °C": {"free_energy_of_reaction_eV": 1.94}, "400 °C": {"free_energy_of_reaction_eV": 2.6}, "900 °C": {"free_energy_of_reaction_eV": 3.43}}}}, {"cell": 2, "atoms_M_and_X": [96, 86], "chosen_for": "being typical", "outcome": "The path has one saddle. The molecule rests on another atom than M, and the barrier includes its move from there, where it may split more easily. M and X stay bonded in the products.", "over_the_free_gas_and_the_bare_film_eV": {"before the top": {"r²SCAN+rVV10": 0.77, "r²SCAN": 1.1, "rev-vdW-DF2": 1.11, "PBE0-D3(BJ)": 0.72}, "top": {"r²SCAN+rVV10": 2.01, "r²SCAN": 2.34, "rev-vdW-DF2": 2.43, "PBE0-D3(BJ)": 1.91}, "products": {"r²SCAN+rVV10": 1.37, "r²SCAN": 1.71, "rev-vdW-DF2": 1.75, "PBE0-D3(BJ)": 1.37}}, "barrier_eV": {"r²SCAN+rVV10": 1.25, "r²SCAN": 1.23, "rev-vdW-DF2": 1.32, "PBE0-D3(BJ)": 1.19}, "r²SCAN+rVV10": {"zero-point_energies_to_add_eV": {"before the top": 0.13, "top": 0.04, "products": 0.13}, "top's_imaginary_wavenumber_with_the_rest_of_the_film_held_per_cm": 353, "bare_film": {"M's_neighbours_Å": "O 1.94, O 1.97, O 2.01, O 2.24, O 2.24", "X's_neighbours_Å": "Ga 1.85, Zn 1.97, In 2.18", "angles_at_X_from_M_degrees": [99, 126], "distances_Å": {"M–X": 1.97}, "Bader_charges": {"M": 1.32, "X": -1.29}, "gap_at_Γ_eV": {"r²SCAN+rVV10": 1.32, "PBE0-D3(BJ)": 3.24}}, "before the top": {"distances_Å": {"M–X": 1.94, "M–Y": 3.0, "Y–H": 1.03, "X–H": 2.81}, "Bader_charges": {"M": 1.3, "X": -1.28, "Y": -1.45, "H": 0.51}, "Y's_neighbours_Å": "H 1.02, H 1.03, H 1.07, Ga 1.92", "other_bonds_changed": {"made": {"Ga–N(Y)": 1, "In–O": 1}, "parted": {"Ga–O": 1}}, "gap_at_Γ_eV": {"r²SCAN+rVV10": 1.38, "PBE0-D3(BJ)": 3.3}}, "top": {"distances_Å": {"M–X": 2.03, "M–Y": 2.56, "Y–H": 1.53, "X–H": 1.09}, "Bader_charges": {"M": 1.31, "X": -1.3, "Y": -1.45, "H": 0.59}, "other_bonds_changed": {"made": {"Ga–N(Y)": 1, "In–O": 1}, "parted": {"Ga–O": 1}}, "gap_at_Γ_eV": {"r²SCAN+rVV10": 1.4, "PBE0-D3(BJ)": 3.3}}, "products": {"distances_Å": {"M–X": 2.09, "M–Y": 2.04, "Y–H": 3.0, "X–H": 0.98}, "Bader_charges": {"M": 1.33, "X": -1.29, "Y": -1.38, "H": 0.61}, "Y's_neighbours_Å": "H 1.02, H 1.03, Ga 1.87, Zn 2.04", "other_bonds_changed": {"made": {"Ga–N(Y)": 1, "In–O": 2}, "parted": {"Ga–O": 1}}, "gap_at_Γ_eV": {"r²SCAN+rVV10": 1.14, "PBE0-D3(BJ)": 3.04}}, "atoms_about_M_at_the_top_Å": "Zn(M) 0.00 0.00 0.00; O 1.32 0.89 -1.09; O -0.53 1.40 1.25; O 1.28 -1.00 1.14; O(X) -0.99 -1.57 -0.82; H(H) -1.79 -0.88 -0.55; H -1.93 0.89 0.68; N(Y) -2.54 0.16 0.28; O -1.55 1.30 -1.84; In 2.70 0.63 0.71; Ga 0.14 1.48 -2.61; H -2.95 0.51 -0.57; Ga -1.22 -2.78 0.63; O 1.83 -2.05 -1.65; O -1.84 -1.85 2.04; In 0.07 -2.62 -2.66; Ga -3.32 -0.88 1.60; O 0.26 -3.78 0.67; In -2.60 -0.13 -3.22; O -1.60 -1.91 -3.62; O -4.05 -0.59 -1.77; O -2.69 -3.79 0.15; Zn -4.12 -2.42 -1.10; O -4.73 -1.58 0.64; Ga -5.05 0.30 -0.45", "rates": {"25 °C": {"log10_prefactor_per_s": 14.3, "log10_rate_once_there_per_s": -6.8, "log10_rate_at_1_bar_per_s": -30.1, "its_range_over_the_methods": [-37.1, -28.3], "free_energy_of_reaction_eV": 1.97}, "400 °C": {"log10_prefactor_per_s": 13.7, "log10_rate_once_there_per_s": 4.3, "log10_rate_at_1_bar_per_s": -11.1, "its_range_over_the_methods": [-14.2, -10.3], "free_energy_of_reaction_eV": 2.63}, "900 °C": {"log10_prefactor_per_s": 13.5, "log10_rate_once_there_per_s": 8.2, "log10_rate_at_1_bar_per_s": -4.5, "its_range_over_the_methods": [-6.3, -4.0], "free_energy_of_reaction_eV": 3.47}}}}, {"cell": 3, "atoms_M_and_X": [98, 41], "chosen_for": "being typical", "outcome": "The path has one saddle. The molecule rests on another atom than M, and the barrier includes its move from there, where it may split more easily. M and X stay bonded in the products.", "over_the_free_gas_and_the_bare_film_eV": {"before the top": {"r²SCAN+rVV10": -0.14, "r²SCAN": 0.2, "rev-vdW-DF2": 0.12, "PBE0-D3(BJ)": -0.11}, "top": {"r²SCAN+rVV10": 1.72, "r²SCAN": 2.08, "rev-vdW-DF2": 1.97, "PBE0-D3(BJ)": 1.73}, "products": {"r²SCAN+rVV10": 1.43, "r²SCAN": 1.78, "rev-vdW-DF2": 1.61, "PBE0-D3(BJ)": 1.46}}, "barrier_eV": {"r²SCAN+rVV10": 1.87, "r²SCAN": 1.87, "rev-vdW-DF2": 1.84, "PBE0-D3(BJ)": 1.85}, "r²SCAN+rVV10": {"zero-point_energies_to_add_eV": {"before the top": 0.15, "top": 0.1, "products": 0.11}, "top's_imaginary_wavenumber_with_the_rest_of_the_film_held_per_cm": 222, "bare_film": {"M's_neighbours_Å": "O 1.97, O 2.03, O 2.03, O 2.09, O 2.19", "X's_neighbours_Å": "Zn 1.97, In 2.12, In 2.17, In 2.37", "angles_at_X_from_M_degrees": [92, 115, 139], "distances_Å": {"M–X": 1.97}, "Bader_charges": {"M": 1.34, "X": -1.27}, "gap_at_Γ_eV": {"r²SCAN+rVV10": 1.43, "PBE0-D3(BJ)": 3.34}}, "before the top": {"distances_Å": {"M–X": 2.01, "M–Y": 3.37, "Y–H": 1.03, "X–H": 1.76}, "Bader_charges": {"M": 1.33, "X": -1.27, "Y": -1.37, "H": 0.46}, "Y's_neighbours_Å": "H 1.02, H 1.03, H 1.03, Zn 2.01", "other_bonds_changed": {"made": {"Zn–N(Y)": 1}}, "gap_at_Γ_eV": {"r²SCAN+rVV10": 1.31, "PBE0-D3(BJ)": 3.23}}, "top": {"distances_Å": {"M–X": 2.44, "M–Y": 2.13, "Y–H": 2.01, "X–H": 0.97}, "Bader_charges": {"M": 1.29, "X": -1.28, "Y": -1.35, "H": 0.59}, "other_bonds_changed": {"made": {"Zn–N(Y)": 1}}, "gap_at_Γ_eV": {"r²SCAN+rVV10": 1.16, "PBE0-D3(BJ)": 3.04}}, "products": {"distances_Å": {"M–X": 2.02, "M–Y": 1.96, "Y–H": 3.43, "X–H": 1.01}, "Bader_charges": {"M": 1.25, "X": -1.32, "Y": -1.35, "H": 0.64}, "Y's_neighbours_Å": "H 1.01, H 1.02, Zn 1.96, Zn 1.98", "other_bonds_changed": {"made": {"Zn–N(Y)": 1}, "parted": {"O–Zn(M)": 1}}, "gap_at_Γ_eV": {"r²SCAN+rVV10": 1.1, "PBE0-D3(BJ)": 3.0}}, "atoms_about_M_at_the_top_Å": "Zn(M) 0.00 0.00 0.00; O -0.15 1.60 1.03; H(H) -0.50 -1.72 -0.70; O 1.05 0.90 -1.49; O 0.64 -1.31 1.47; N(Y) -2.01 -0.71 0.17; O(X) -0.45 -1.72 -1.67; H -2.10 -0.88 1.17; H -2.25 -1.63 -0.22; O 2.14 -1.91 -0.77; Zn 1.54 -2.98 0.75; In -1.70 -0.40 -3.00; In 1.52 -2.23 -2.65; O -2.35 -0.83 2.87; Zn -3.80 0.19 -0.13; O -3.29 1.79 1.20; O -0.10 -4.25 -0.03; O -3.72 -0.47 -2.04; In -1.32 -3.73 -1.82; O 0.21 -1.63 -4.21; O -2.30 -2.49 -3.33; O 0.69 -4.22 -2.48", "rates": {"25 °C": {"log10_prefactor_per_s": 13.6, "log10_rate_once_there_per_s": -18.0, "log10_rate_at_1_bar_per_s": -26.0, "its_range_over_the_methods": [-31.9, -26.0], "free_energy_of_reaction_eV": 1.99}, "400 °C": {"log10_prefactor_per_s": 13.4, "log10_rate_once_there_per_s": -0.6, "log10_rate_at_1_bar_per_s": -9.1, "its_range_over_the_methods": [-11.7, -9.1], "free_energy_of_reaction_eV": 2.64}, "900 °C": {"log10_prefactor_per_s": 13.3, "log10_rate_once_there_per_s": 5.3, "log10_rate_at_1_bar_per_s": -3.1, "its_range_over_the_methods": [-4.6, -3.1], "free_energy_of_reaction_eV": 3.46}}}}, {"cell": 3, "atoms_M_and_X": [102, 75], "chosen_for": "a low top and low products", "outcome": "The path has one saddle. The barrier counts from another minimum of the molecule's, which lies 0.03 eV under the path's start. The molecule rests on another atom than M, and the barrier includes its move from there, where it may split more easily. With the rest of the film held, the reacting atoms have no unstable vibration at the top, so their softest stands in for it, and any rate is rougher. The products' lowest form is 0.34 eV under the path's own end. M and X stay bonded in the products.", "over_the_free_gas_and_the_bare_film_eV": {"before the top": {"r²SCAN+rVV10": -0.87, "r²SCAN": -0.53, "rev-vdW-DF2": -0.6, "PBE0-D3(BJ)": -0.86}, "top": {"r²SCAN+rVV10": -0.03, "r²SCAN": 0.32, "rev-vdW-DF2": 0.2, "PBE0-D3(BJ)": 0.05}, "products": {"r²SCAN+rVV10": -0.43, "r²SCAN": -0.07, "rev-vdW-DF2": -0.2, "PBE0-D3(BJ)": -0.41}}, "barrier_eV": {"r²SCAN+rVV10": 0.84, "r²SCAN": 0.85, "rev-vdW-DF2": 0.8, "PBE0-D3(BJ)": 0.91}, "r²SCAN+rVV10": {"zero-point_energies_to_add_eV": {"before the top": 0.14, "top": 0.09, "products": 0.09}, "bare_film": {"M's_neighbours_Å": "O 1.95, O 1.95, O 1.98, O 1.98", "X's_neighbours_Å": "Zn 1.95, Zn 1.97, Ga 2.13, In 2.15", "angles_at_X_from_M_degrees": [90, 104, 157], "distances_Å": {"M–X": 1.95}, "Bader_charges": {"M": 1.3, "X": -1.3}, "gap_at_Γ_eV": {"r²SCAN+rVV10": 1.43, "PBE0-D3(BJ)": 3.34}}, "before the top": {"distances_Å": {"M–X": 1.99, "M–Y": 3.0, "Y–H": 1.03, "X–H": 3.31}, "Bader_charges": {"M": 1.29, "X": -1.3, "Y": -1.32, "H": 0.47}, "Y's_neighbours_Å": "H 1.02, H 1.03, H 1.03, Zn 2.03", "other_bonds_changed": {"made": {"Zn–N(Y)": 1}}, "gap_at_Γ_eV": {"r²SCAN+rVV10": 1.51, "PBE0-D3(BJ)": 3.43}}, "top": {"distances_Å": {"M–X": 2.13, "M–Y": 2.19, "Y–H": 2.07, "X–H": 0.98}, "Bader_charges": {"M": 1.32, "X": -1.29, "Y": -1.28, "H": 0.63}, "other_bonds_changed": {"made": {"Ga–O": 1, "Zn–N(Y)": 1}, "parted": {"Ga–O(X)": 1}}, "gap_at_Γ_eV": {"r²SCAN+rVV10": 1.12, "PBE0-D3(BJ)": 2.96}}, "products": {"distances_Å": {"M–X": 2.09, "M–Y": 2.07, "Y–H": 3.82, "X–H": 1.03}, "Bader_charges": {"M": 1.32, "X": -1.3, "Y": -1.29, "H": 0.64}, "Y's_neighbours_Å": "H 1.02, H 1.02, Zn 1.95, Zn 2.07", "other_bonds_changed": {"made": {"Ga–O": 1, "Zn–N(Y)": 1}, "parted": {"Ga–O(X)": 1, "In–O": 1}}, "gap_at_Γ_eV": {"r²SCAN+rVV10": 1.17, "PBE0-D3(BJ)": 3.04}}, "atoms_about_M_at_the_top_Å": "Zn(M) 0.00 0.00 0.00; O 0.15 -1.75 -0.93; O -1.10 1.64 -0.42; O 1.88 0.74 -0.60; O(X) 0.63 0.41 2.00; H(H) 0.37 -0.53 2.07; N(Y) -1.40 -1.18 1.20; H -2.20 -0.59 1.41; H -1.11 -1.51 2.13; Zn -1.56 -2.67 -0.01; O 1.60 -2.19 1.52; O -3.24 -0.47 -0.88; O -1.91 1.78 2.53; Zn 2.47 0.22 2.67; In -0.30 1.27 3.78; O 2.93 2.13 2.14; O 1.81 0.58 4.45; O -3.05 -1.29 3.57", "rates": {"25 °C": {"log10_prefactor_per_s": 13.6, "log10_rate_once_there_per_s": -0.6, "log10_rate_at_1_bar_per_s": -0.6, "its_range_over_the_methods": [-2.1, -0.3], "free_energy_of_reaction_eV": 0.13}, "400 °C": {"log10_prefactor_per_s": 13.2, "log10_rate_once_there_per_s": 7.0, "log10_rate_at_1_bar_per_s": 4.2, "its_range_over_the_methods": [1.6, 4.2], "free_energy_of_reaction_eV": 0.78}, "900 °C": {"log10_prefactor_per_s": 13.2, "log10_rate_once_there_per_s": 9.6, "log10_rate_at_1_bar_per_s": 4.6, "its_range_over_the_methods": [3.1, 4.6], "free_energy_of_reaction_eV": 1.6}}}, "doubts": ["Some of these results are doubtful; see the notes after them."], "notes_on_the_results": {"doubts": ["The path's own end is only 0.05 eV under its top, so the way on to the products' lowest form may pass higher."]}}, {"cell": 3, "atoms_M_and_X": [103, 75], "chosen_for": "a low top", "outcome": "The path has one saddle. The molecule rests on another atom than M, and the barrier includes its move from there, where it may split more easily. The products' lowest form is 0.24 eV under the path's own end. M and X stay bonded in the products.", "over_the_free_gas_and_the_bare_film_eV": {"before the top": {"r²SCAN+rVV10": -0.72, "r²SCAN": -0.37, "rev-vdW-DF2": -0.54, "PBE0-D3(BJ)": -0.64}, "top": {"r²SCAN+rVV10": -0.07, "r²SCAN": 0.29, "rev-vdW-DF2": 0.23, "PBE0-D3(BJ)": -0.02}, "products": {"r²SCAN+rVV10": -0.32, "r²SCAN": 0.05, "rev-vdW-DF2": -0.06, "PBE0-D3(BJ)": -0.27}}, "barrier_eV": {"r²SCAN+rVV10": 0.65, "r²SCAN": 0.65, "rev-vdW-DF2": 0.77, "PBE0-D3(BJ)": 0.62}, "r²SCAN+rVV10": {"zero-point_energies_to_add_eV": {"before the top": 0.14, "top": 0.08, "products": 0.11}, "top's_imaginary_wavenumber_with_the_rest_of_the_film_held_per_cm": 101, "bare_film": {"M's_neighbours_Å": "O 1.97, O 1.98, O 1.99, O 2.17, O 2.28", "X's_neighbours_Å": "Zn 1.95, Zn 1.97, Ga 2.13, In 2.15", "angles_at_X_from_M_degrees": [91, 104, 148], "distances_Å": {"M–X": 1.97}, "Bader_charges": {"M": 1.31, "X": -1.3}, "gap_at_Γ_eV": {"r²SCAN+rVV10": 1.43, "PBE0-D3(BJ)": 3.34}}, "before the top": {"distances_Å": {"M–X": 2.03, "M–Y": 3.18, "Y–H": 1.05, "X–H": 1.76}, "Bader_charges": {"M": 1.26, "X": -1.31, "Y": -1.32, "H": 0.51}, "Y's_neighbours_Å": "H 1.03, H 1.03, H 1.05, Ga 2.02", "other_bonds_changed": {"made": {"Ga–O": 3, "Ga–N(Y)": 1, "In–O": 1, "O–Zn": 2}, "parted": {"Ga–O": 3, "O–Zn": 1}}, "gap_at_Γ_eV": {"r²SCAN+rVV10": 1.48, "PBE0-D3(BJ)": 3.34}}, "top": {"distances_Å": {"M–X": 2.13, "M–Y": 2.4, "Y–H": 2.01, "X–H": 0.98}, "Bader_charges": {"M": 1.3, "X": -1.29, "Y": -1.35, "H": 0.59}, "other_bonds_changed": {"made": {"Ga–O": 3, "Ga–N(Y)": 1, "In–O": 1, "O–Zn": 1}, "parted": {"Ga–O": 3, "O–Zn": 1}}, "gap_at_Γ_eV": {"r²SCAN+rVV10": 1.43, "PBE0-D3(BJ)": 3.37}}, "products": {"distances_Å": {"M–X": 2.14, "M–Y": 1.99, "Y–H": 3.54, "X–H": 1.01}, "Bader_charges": {"M": 1.24, "X": -1.32, "Y": -1.37, "H": 0.64}, "Y's_neighbours_Å": "H 1.02, H 1.02, Ga 1.91, Zn 1.99", "other_bonds_changed": {"made": {"Ga–O": 3, "Ga–N(Y)": 1, "In–O": 1, "O–Zn": 1}, "parted": {"Ga–O": 2, "Ga–O(X)": 1, "O–Zn": 1}}, "gap_at_Γ_eV": {"r²SCAN+rVV10": 1.52, "PBE0-D3(BJ)": 3.42}}, "atoms_about_M_at_the_top_Å": "Zn(M) 0.00 0.00 0.00; O 1.45 -0.84 -0.86; O -0.49 0.47 1.83; O 0.78 1.86 -0.56; O(X) -1.80 0.65 -0.94; N(Y) -1.39 -1.94 -0.24; H(H) -2.24 -0.22 -0.85; H -1.48 -2.27 -1.21; Zn 1.09 -0.69 -2.67; H -2.34 -1.88 0.14; In -2.52 1.12 1.22; Ga -0.53 -3.25 0.80; O -0.11 0.65 -3.36; O -0.54 -2.43 2.48; Zn -1.91 0.07 -3.10; O -1.78 3.52 -1.54; Ga -3.25 2.39 -1.46; O -2.24 -1.84 -3.20; O -4.13 1.53 -0.06; O -3.25 1.50 -3.14", "rates": {"25 °C": {"log10_prefactor_per_s": 13.9, "log10_rate_once_there_per_s": 2.9, "log10_rate_at_1_bar_per_s": 2.9, "its_range_over_the_methods": [-1.3, 3.3], "free_energy_of_reaction_eV": 0.26}, "400 °C": {"log10_prefactor_per_s": 13.7, "log10_rate_once_there_per_s": 8.8, "log10_rate_at_1_bar_per_s": 4.6, "its_range_over_the_methods": [1.9, 4.6], "free_energy_of_reaction_eV": 0.91}, "900 °C": {"log10_prefactor_per_s": 13.6, "log10_rate_once_there_per_s": 10.8, "log10_rate_at_1_bar_per_s": 4.8, "its_range_over_the_methods": [3.3, 4.8], "free_energy_of_reaction_eV": 1.74}}}, "doubts": ["Some of these results are doubtful; see the notes after them."], "notes_on_the_results": {"doubts": ["With the gas taken from the path's start, the film relaxes to a form 0.32 eV over its first, so energies over the bare film may be too high by as much, and the barrier off by as much.", "The path's own end is only 0.03 eV under its top, so the way on to the products' lowest form may pass higher."]}}], "run_times": ["r²SCAN+rVV10 relaxation of the film alone, in VASP, 3 runs (105 atoms): 842 to 3,823 s each on 16 vCPUs (AMD EPYC).", "a search for the reaction's paths with the learned potential PET-MAD and D3(BJ), 3 runs (109 atoms): 4,586 to 6,828 s each on 8 vCPUs (AMD EPYC).", "r²SCAN+rVV10 search for the saddle and its two sides, in VASP, with the learned potential PET-MAD choosing the steps, 5 runs (109 atoms): 4,643 to 14,334 s each on 16 vCPUs (AMD EPYC, Intel Xeon).", "r²SCAN+rVV10 relaxation of the products, in VASP, with the learned potential PET-MAD choosing the steps, 5 runs (109 atoms): 706 to 3,040 s each on 16 vCPUs (AMD EPYC, Intel Xeon).", "single points in r²SCAN+rVV10, then rev-vdW-DF2, then r²SCAN, then PBE0-D3(BJ), in VASP, 18 runs (4 to 109 atoms): 165 to 17,379 s each on 16 vCPUs (AMD EPYC, Intel Xeon).", "r²SCAN+rVV10 vibrations of the reacting atoms, by finite differences, in VASP, 19 runs (105 to 109 atoms): 1,977 to 6,922 s each on 16 vCPUs (AMD EPYC, Intel Xeon).", "r²SCAN+rVV10 single points with no spin, opposed spins and as a triplet, in VASP, 9 runs (109 atoms): 1,682 to 5,817 s each on 16 vCPUs (AMD EPYC, Intel Xeon).", "r²SCAN+rVV10 relaxation of the film once the gas is taken out, in VASP, with the learned potential PET-MAD choosing the steps, 5 runs (105 atoms): 1,200 to 3,007 s each on 16 vCPUs (AMD EPYC, Intel Xeon).", "r²SCAN+rVV10 relaxation and vibrations of the free gas, in VASP (4 atoms): 650 s on 16 vCPUs (Intel Xeon)."]}